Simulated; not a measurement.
{"formula": "Zn2NI", "space_group": "Pnma", "property": "orbital make-up of the electronic states", "method": {"name": "r²SCAN, with Löwdin's projections of the states", "program": "our DFT code", "known_error": "In our tests on 61 crystals, our DFT code and VASP agreed within 0.05 eV on a centre and 1 point on a share nine times in ten, but another choice of orbitals often changes a share by 10 to 60% of itself, and typically moves a centre by 0.1 eV, or by 0.3 for an early metal's d and 0.7 for a metal's p."}, "notes": ["Our DFT code projects the states on free atoms' orbitals, made orthogonal by Löwdin's method, and our own script averages over energy, so counts and shares are approximate.", "A shell's centre is the mean energy of the middle 80% of its filled states, over all its element's atoms, and its marks are the means around their 10% and 90% points. Its count includes its share of the bonds, so a formally empty shell has one too.", "What a shell has below the lowest energy that is counted, as in the 2s bands of N, O and F, is left out, so its count can be short.", "In our tests against measurement (in arXiv:1505.05245 and arXiv:2007.11150), r²SCAN put the d states of Zn and Cd 1.6 to 3.2 eV too high.", "Energies are from the valence-band top, and states are counted down to −12 eV, or −17 for Zn 3d. A shell may have gaps between its marks, so its centre is a mean and needn't be a level. Weight in a distant band can pull a mark far out, and the centre too.", "The shares of the highest filled and the lowest empty state are means over any states that are degenerate with them. Those within 0.3 eV can differ, since a flatter band nearby can outweigh that state.", "These states are calculated without spin–orbit coupling, which would split I 5p.", "The remaining notes are on the crystal's structure and ground state.", "The gap in r²SCAN is typically 20 to 30% too narrow, by our tests.", "With spin–orbit coupling a gap in r²SCAN is usually too narrow, so it needn't be nearer the real one than the gap without."], "caution": "Some of these results are doubtful; see the notes after them.", "values": {"filled_shells": {"Zn 3d": {"electrons_per_atom": 9.9, "centre_eV": -5.86, "lower_mark_eV": -6.6, "upper_mark_eV": -5.0}, "N 2p": {"electrons_per_atom": 4.8, "centre_eV": -2.73, "lower_mark_eV": -6.6, "upper_mark_eV": -0.7}, "I 5p": {"electrons_per_atom": 5.7, "centre_eV": -1.62, "lower_mark_eV": -3.9, "upper_mark_eV": -0.3}}, "shares_within_0.3_eV_of_the_valence_band_top_percent": {"I 5p": 74, "N 2p": 18, "Zn 3d": 4, "the rest": 3}, "shares_within_0.3_eV_of_the_conduction_band_bottom_percent": {"Zn 3d": 5, "I 5p": 4, "N 2p": 3, "the rest": 89}, "shares_of_the_highest_filled_state_percent": {"I 5p": 70, "N 2p": 22, "Zn 3d": 5, "the rest": 2}, "shares_of_the_lowest_empty_state_percent": {"Zn 3d": 5, "I 5p": 1, "the rest": 94}}, "structure": {"cell": {"a": 6.378, "b": 6.252, "c": 7.952}, "sites": [["Zn", "4a", 0, 0, 0], ["Zn", "4c", 0.1564, 0.25, 0.2992], ["N", "4c", 0.4434, 0.25, 0.3734], ["I", "4c", 0.4174, 0.25, 0.8827]], "relaxed_in": "r²SCAN", "starting_structure": "a calculated one from the Materials Project"}, "ground_state": {"method": "r²SCAN", "program": "our DFT code", "energy_above_hull_meV_per_atom": 0, "magnetic_order": "none"}, "notes_on_the_results": {"notes": ["The rest of the states lies in shells that aren't named, such as most elements' outer s, or in no orbital, as between the atoms. At the conduction-band bottom it is so large that the named shells are a poor description. Most metals' empty p shells aren't projected on, so their neighbours' counts and shares take in part of that weight."]}, "run_times": {"this_property": ["Our DFT code, r²SCAN single point with density of states (16 atoms, 4×4×4 k-mesh, 567-point k-mesh for the density of states): 21 s on 16 vCPUs (AMD EPYC)."]}}